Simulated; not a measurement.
{"formula": "Sc2ZrGa", "space_group": "P4/mmm", "property": "magnetic ground state among collinear orders", "method": {"name": "r²SCAN", "program": "dft", "known_error": "On metals with no moment on V to Ni or in an f shell in our tests, it told rightly whether a magnet has a net moment or is an antiferromagnet in 4 of 7, gave moments to 7 of 18 that have no magnetic order, and made weak magnets' moments several times too large. Its competing phases and elements may have used any of our builds. Put on one zero, their energies agreed within 0.13 meV per atom in nine of ten, but about one magnetic run in fifty ended in another state."}, "notes": ["The moments are spins alone, and a site's is that within a sphere whose radius is about 0.4 of its atom's shortest bond.", "The polarisation is averaged over about 0.1 eV.", "r²SCAN can give a metal moments that are too large, or that the real one lacks, and can choose the wrong order."], "caution": "Some of these results are doubtful; see the notes after them.", "structure": {"cell": {"a": 4.351, "c": 4.429}, "sites": [["Sc", "2e", 0, 0.5, 0.5], ["Zr", "1a", 0, 0, 0], ["Ga", "1c", 0.5, 0.5, 0]], "relaxed_in": "r²SCAN", "starting_structure": "a calculated one from the Alexandria database"}, "values": {"magnetic_order": "ferromagnetic", "kind_of_order_is_decided_in_this_method": false, "net_moment_μB_per_formula_unit": 2.13, "magnetisation_T": 0.3, "site_moments_μB": {"Sc": 0.41, "Zr": 0.71, "Ga": -0.07}, "spin_polarisation_at_fermi_level_percent": 6, "list_of_orders": [{"order": "parallel spins", "energy_meV_per_magnetic_atom": 0}, {"order": "spins opposed in half of the Sc–Sc pairs at 4.35 Å (0.4 μB on only half of the Sc and no moment on Zr)", "energy_meV_per_magnetic_atom": 5.0}, {"order": "spins opposed in 1/4 of the Sc–Sc pairs at 3.08 Å and half at 4.35 Å (0.2 μB on Sc and 0.4 μB on Zr)", "energy_meV_per_magnetic_atom": 9.8}, {"order": "no moments", "energy_meV_per_magnetic_atom": 16.2}]}, "ground_state": {"method": "r²SCAN", "program": "dft", "energy_above_hull_meV_per_atom": 89}, "notes_on_the_results": {"notes": ["By their coarse meshes of k-points, the list's energies can be several meV off.", "The magnetic order is undecided, since the lowest states are too close to rank with confidence. One of them has opposed spins and no net moment, and the values are for another.", "This is the lowest state found from 11 collinear starts. The list's distances and energies, per Sc or Zr atom, are from rougher runs with fewer k-points, on the structure relaxed from parallel spins. With the two compared states relaxed and with the full k-points, the best other state lies 2.4 meV per Sc or Zr atom higher."]}}